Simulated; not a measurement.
{"formula": "LaTiSi2O7", "space_group": "C2", "property": "effective masses", "method": {"name": "r²SCAN+U without spin–orbit coupling or phonons, as the bare bands' conductivity masses, averaged over each edge's carriers at 300 K", "program": "The DFT code and BoltzTraP2 26.3.1"}, "notes": ["A carrier's mass is the harmonic mean over directions.", "The distance to the next band is the least at one k-point, among the states within 0.1 eV of the edge.", "A density-of-states mass is that of one band with both spins which would hold as many carriers.", "The moments are held in their order, which a real crystal may have lost at 300 K. Another order, even of nearly the same energy, can halve or double a heavy mass.", "Values are capped at 50 mₑ. A heavier mass is only rough, and the interpolation's noise can make it far too light.", "These masses can depend strongly on the U, and with the same U two codes differed by a quarter in one of our tests. Real carriers in such a crystal may hop as small polarons, which are left out.", "Coordinates of k are in the reciprocal axes of the conventional cell.", "The remaining notes are on the crystal's structure and ground state.", "r²SCAN+U can choose the wrong magnetic order, or give one to a crystal that really has none.", "A U can give moments to a compound with one d electron that really has none, as it does the metal SrVO₃, and VO₂, whose ions really pair."], "caution": "Some of these results are doubtful; see the notes after them.", "structure": {"cell": {"a": 6.865, "b": 8.676, "c": 4.66, "beta": 98.86}, "sites": [["La", "2a", 0, 0, 0], ["Ti", "2a", 0, 0.6053, 0], ["Si", "4c", 0.216, 0.2818, 0.422], ["O", "2b", 0, 0.2181, 0.5], ["O", "4c", 0.132, 0.7882, 0.2785], ["O", "4c", 0.1925, 0.4411, 0.2395], ["O", "4c", 0.2205, 0.6421, 0.7819]], "relaxed_in": "r²SCAN+U (U = 1.4 eV on Ti)", "starting_structure": "a calculated one from the Alexandria database"}, "values": {"electron_mass_mₑ": 15, "electron_masses_by_direction_mₑ": {"at 14° from c": 11, "at 14° from the normal to the bc plane": 15, "along b": 24}, "electron_density_of_states_mass_mₑ": 7.2, "effective_density_of_conduction_states_at_300_K_per_cm3": 4.9e+20, "conduction_bottom_at": "zone-boundary point k = (0, 1, 0)", "distance_to_the_next_conduction_band_of_its_spin_eV": 0.06, "distance_to_the_conduction_bottom_of_the_other_spin_eV": 0.56, "hole_mass_mₑ": 36, "hole_masses_by_direction_mₑ": {"at 26° from [101]": 20, "along b": 38, "at 4° from [10−1]": "over 50"}, "hole_density_of_states_mass_mₑ": 18, "effective_density_of_valence_states_at_300_K_per_cm3": 1.8e+21, "valence_top_at": "zone-boundary point k = (0, 1, 0.5)", "distance_to_the_next_valence_band_of_its_spin_eV": 2.38, "distance_to_the_valence_top_of_the_other_spin_eV": 2.44}, "ground_state": {"method": "r²SCAN+U", "program": "dft", "energy_above_hull_meV_per_atom": 28, "magnetic_order": "ferromagnetic", "kind_of_order_is_decided_in_this_method": false}, "notes_on_the_results": {"notes": ["Holes, whose edge lies at the zone-boundary point k = (0, 1, 0.5): 20.4 mₑ at 26° from [101], 38.5 along b and 110 at 4° from [10−1], with a harmonic mean of 35.6. Their density-of-states mass, that of one band with both spins which would hold as many carriers as all their valleys do, is 17.6 mₑ. At the edge's own wavevector, the next band of its spin lies 2.50 eV lower. Among the states within 0.1 eV of the edge, that vertical distance falls to about 2.38 eV. The other spin's edge lies about 2.44 eV lower.", "The remaining notes are on the crystal's structure and ground state.", "The magnetic order is undecided, since the lowest states are too close to rank with confidence."], "on_the_method": {"known_error": "We have no test on magnets or on bands as narrow as its electrons' and holes', whose masses depend strongly on the functional and the U, and whose real carriers often hop as small polarons."}}, "run_times": {"this_property": ["r²SCAN+U single point with band energies, 5 runs (11 atoms, 288 k-points, spin-polarised): from 13 s (bands at 1 k-point) to 37 s (bands at 320 k-points) on 16 vCPUs (AMD EPYC), summing to 2.1 min.", "BoltzTraP2, band interpolation and Boltzmann transport (11 atoms, 3 bands, 209 irreducible k-points): 4 s on 4 vCPUs (Intel Xeon).", "Together these used 35 vCPU-minutes."]}}